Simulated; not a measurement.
{"material": "amorphous SiO₂/largely crystalline HfO₂ with an oxide layer of 75% Nb and 25% Ac", "family": "dipole layers between amorphous silica and largely crystalline hafnia", "design": {"dopant": "Ac", "codopant": "Nb", "share": 75}, "added_cations_1e14_per_cm2": {"Ac": 1.81, "Nb": 5.44}, "method": "Learned potentials made this structure. NEP89 quenched the two films, and PET-MAD relaxed them, and then, with every mass set to 25 u, melted the middle of the stack at 5000 K, held it at 3200 K for 4.5 ps, cooled it to 1400 K in 9 ps and then to 100 K, and relaxed it. r²SCAN at 500 eV (PAW, Γ point, dipole correction) then relaxed it for up to 12 steps, towards 0.12 eV/Å. Atoms tagged 0 stayed where the potentials put them, and those tagged 2 moved as one body. The undoped stacks' and crystalline oxides' values were calculated beforehand in the DFT code, with the same PAW files. A threshold shift is the vacuum step of a blank, which is the same stack with a layer of HfO₂, less this stack's.", "check_against_measurements": "This method missed its check: for six elements, differences between mean shifts were 0.32 V off, where 0.25 was allowed and predicting no change gives 0.44. That supports a large change's direction, and not its size. The other quantities are unchecked. No measured shift was compared for Ac. No measured shift was compared for Nb.", "limits": "There is no silicon channel, gate metal or fixed charge, and the layer was put at the interface by hand. The potentials have no explicit long-range electrostatics. PET-MAD's energies favour large dipoles more than r²SCAN's do, so it probably exaggerates differences between layers. The slab's free faces can set its gap. The melt's height is fixed by an assumed volume for each oxide, which the added thickness mostly repeats.", "note": "This is one small glass. Its step scatters from glass to glass by 0.6 to 1.2 V, depending on the layer, so only the mean of many is a prediction. A state's shares are as the DFT code divides it among the atoms, and another division would give other shares.", "zero_of_the_shifts": "The blank only adds HfO₂ to HfO₂, which should shift nothing, yet its vacuum step lies 0.26 ± 0.05 V from that of the stack with no layer, for an unknown cause. So the zero of these shifts is unsure by about that much, and those from the blank were mostly more negative than the measured ones. This layer's mean shift is negative from the blank and positive from the stack with no layer, so the calculation doesn't show which way it moves a threshold.", "threshold_shift_of_all_cells_V": {"mean": -0.181, "standard_error": 0.074, "cells": 128, "mean_from_the_stack_with_no_layer": 0.084}, "r2SCAN": {"vacuum_step_hafnia_less_silica_eV": -1.802, "slab_gap_eV": 3.611, "highest_filled_state_shares": {"O": 0.94, "Si": 0.0, "Hf": 0.05, "Nb": 0.01, "Ac": 0.0}, "lowest_empty_state_shares": {"O": 0.33, "Si": 0.01, "Hf": 0.03, "Nb": 0.62, "Ac": 0.01}, "threshold_shift_V": -0.104, "largest_force_left_eV_per_angstrom": 0.813, "dopants": {"Ac": {"effective_coordination_number": 6.8, "oxygen_bond_angstrom": 2.61, "share_of_its_oxygens_on_Si": 0.29, "share_of_its_oxygens_on_Hf": 0.71}, "Nb": {"effective_coordination_number": 5.04, "oxygen_bond_angstrom": 1.937, "share_of_its_oxygens_on_Si": 0.42, "share_of_its_oxygens_on_Hf": 0.35}}, "Si_O_Si_bridges": 40, "oxygens_on_one_Si": 16, "O_O_bonds": 0}, "structure_from_the_learned_potentials": {"cell_angstrom": [10.5, 10.5, 30.0], "elements": "O O O O O Si O Si O O O O Si O Si O Si O Si O O O O Si O Si Si Si O Si O O O Si O Si Si O Si Si O O Si O O Si O Si O O O O O O O Si Si O O O O Si O O O O O O Si O O Si O Hf O O O O Hf Hf O O Hf O O Hf O O Hf O Hf O O O O O Hf O Hf O O O O O O O Hf O O O Hf Hf Hf O O Hf O Hf Hf O O O Hf Hf Hf O O O O O O Hf Hf Hf O O Hf O O O O O O Hf O Nb O O O Ac Nb O O O O O Nb O Nb O Nb O Ac O O O O O Nb O", "tags": "00010111010101100110000000010110111000000010110111001100010111111011110112222121121122112121222212112222122121122112121222111122211211121111121211111111111111111111111111", "positions_angstrom": [[1.98, 3.914, 8.046], [7.871, 2.614, 8.164], [5.545, 5.747, 6.668], [5.622, 7.968, 10.653], [4.013, 0.08, 6.088], [0.956, 1.201, 12.276], [5.524, 5.413, 10.486], [10.221, 9.084, 12.399], [9.98, 6.447, 5.287], [8.117, 6.585, 15.353], [4.756, 4.007, 8.436], [0.642, 2.77, 12.301], [0.583, 4.335, 8.776], [6.976, 9.907, 9.786], [2.735, 8.339, 11.639], [0.914, 9.46, 9.026], [7.845, 2.907, 6.549], [9.617, 8.323, 13.651], [2.119, 10.395, 9.64], [8.814, 4.104, 6.028], [8.344, 1.584, 5.714], [6.611, 7.559, 8.345], [1.002, 4.284, 5.633], [5.262, 9.753, 6.704], [1.362, 9.98, 6.512], [8.335, 0.04, 6.236], [10.143, 5.045, 6.127], [8.982, 5.367, 15.934], [5.351, 8.254, 6.081], [4.653, 7.56, 13.927], [8.23, 3.886, 15.977], [2.798, 0.661, 8.34], [9.276, 9.014, 11.059], [5.988, 2.692, 12.267], [1.706, 5.237, 12.679], [9.176, 7.733, 5.925], [5.084, 4.227, 6.866], [10.095, 8.07, 7.222], [2.203, 3.553, 6.458], [0.196, 9.522, 7.577], [6.27, 3.27, 6.298], [4.989, 9.603, 8.291], [2.121, 5.381, 11.121], [9.394, 0.018, 7.491], [8.75, 1.383, 10.365], [4.687, 4.118, 10.04], [2.123, 1.965, 6.153], [6.109, 6.597, 11.389], [6.95, 3.95, 12.667], [5.339, 2.824, 10.79], [6.756, 10.362, 6.575], [8.835, 9.25, 5.307], [2.773, 6.862, 10.97], [1.842, 0.78, 13.55], [10.26, 2.956, 8.949], [2.582, 0.539, 6.741], [6.294, 7.138, 6.798], [3.134, 9.409, 10.468], [7.734, 7.048, 6.117], [2.001, 6.803, 16.804], [8.351, 3.989, 10.437], [8.198, 4.711, 11.892], [10.349, 2.378, 14.761], [1.226, 8.666, 12.099], [1.518, 0.883, 10.774], [10.331, 5.324, 7.729], [3.205, 4.28, 10.646], [9.426, 4.613, 12.894], [8.77, 2.728, 9.506], [5.587, 6.685, 12.917], [3.7, 4.014, 6.05], [5.977, 8.737, 9.27], [5.653, 8.439, 14.866], [1.772, 7.405, 23.186], [5.269, 0.722, 24.714], [0.021, 1.036, 22.887], [5.268, 3.529, 24.651], [4.918, 4.197, 20.194], [8.772, 2.155, 23.181], [5.252, 2.417, 19.254], [6.954, 1.402, 12.376], [1.769, 0.723, 24.709], [3.538, 5.595, 20.738], [7.967, 9.791, 15.737], [5.273, 8.782, 24.66], [5.273, 7.406, 23.19], [6.482, 0.793, 18.944], [1.696, 10.471, 20.758], [3.522, 10.071, 24.285], [5.274, 9.355, 20.316], [0.023, 10.073, 24.283], [0.319, 10.305, 15.885], [3.521, 1.037, 22.893], [8.772, 5.97, 24.711], [5.267, 5.969, 24.713], [7.026, 8.814, 22.708], [1.474, 1.641, 19.229], [0.021, 6.289, 22.891], [6.715, 0.133, 20.809], [2.331, 7.555, 20.797], [1.77, 5.969, 24.707], [3.521, 6.29, 22.891], [1.768, 3.53, 24.646], [7.021, 6.29, 22.898], [4.876, 2.676, 13.471], [3.515, 3.559, 22.696], [0.019, 4.818, 24.276], [5.024, 7.04, 17.298], [0.021, 8.81, 22.705], [7.07, 6.514, 19.227], [0.204, 4.423, 20.727], [3.517, 4.819, 24.277], [5.27, 2.155, 23.184], [3.346, 1.07, 15.72], [8.801, 5.259, 20.792], [7.023, 10.072, 24.289], [8.712, 1.477, 17.21], [1.77, 2.154, 23.177], [9.453, 10.054, 17.349], [1.775, 8.78, 24.655], [8.77, 3.531, 24.65], [0.016, 3.56, 22.692], [7.766, 8.326, 14.41], [6.768, 5.22, 20.579], [10.153, 10.009, 20.924], [8.666, 0.775, 21.123], [7.019, 3.564, 22.698], [7.022, 1.04, 22.9], [8.773, 8.782, 24.663], [1.435, 2.59, 20.971], [3.081, 5.829, 18.79], [7.02, 4.82, 24.282], [8.968, 7.077, 19.092], [3.289, 9.288, 20.567], [10.4, 0.247, 19.037], [8.776, 0.723, 24.71], [8.705, 3.34, 17.96], [5.474, 1.682, 21.102], [3.493, 1.609, 18.974], [5.255, 6.589, 21.2], [9.1, 8.305, 20.747], [3.53, 8.813, 22.703], [7.122, 3.57, 19.119], [8.773, 7.409, 23.191], [9.13, 5.478, 17.582], [7.963, 10.387, 11.27], [4.229, 4.087, 16.601], [8.037, 8.822, 18.203], [0.028, 8.258, 18.09], [5.834, 9.307, 17.408], [4.262, 2.598, 15.296], [2.244, 3.309, 14.725], [1.815, 5.148, 21.489], [3.874, 6.482, 14.877], [10.361, 3.23, 19.088], [0.379, 6.171, 19.487], [1.327, 1.331, 15.444], [1.332, 1.971, 17.214], [3.742, 5.954, 16.718], [7.697, 6.256, 11.592], [0.681, 4.068, 13.788], [5.844, 1.927, 15.988], [8.018, 1.738, 14.765], [3.657, 8.415, 12.971], [0.847, 5.158, 10.141], [2.899, 8.839, 18.643], [7.321, 9.455, 12.786], [10.442, 5.138, 15.237], [1.656, 7.343, 18.567], [10.056, 0.267, 12.569]]}, "structure_after_r2SCAN": {"cell_angstrom": [10.5, 10.5, 30.0], "elements": "O O O O O Si O Si O O O O Si O Si O Si O Si O O O O Si O Si Si Si O Si O O O Si O Si Si O Si Si O O Si O O Si O Si O O O O O O O Si Si O O O O Si O O O O O O Si O O Si O Hf O O O O Hf Hf O O Hf O O Hf O O Hf O Hf O O O O O Hf O Hf O O O O O O O Hf O O O Hf Hf Hf O O Hf O Hf Hf O O O Hf Hf Hf O O O O O O Hf Hf Hf O O Hf O O O O O O Hf O Nb O O O Ac Nb O O O O O Nb O Nb O Nb O Ac O O O O O Nb O", "tags": "00010111010101100110000000010110111000000010110111001100010111111011110112222121121122112121222212112222122121122112121222111122211211121111121211111111111111111111111111", "positions_angstrom": [[1.98, 3.914, 8.046], [7.871, 2.614, 8.164], [5.545, 5.747, 6.668], [5.613, 8.014, 10.637], [4.013, 0.08, 6.088], [0.871, 1.194, 12.156], [5.415, 5.456, 10.518], [10.176, 9.022, 12.371], [9.98, 6.447, 5.287], [8.066, 6.6, 15.177], [4.756, 4.007, 8.436], [0.538, 2.761, 12.15], [0.583, 4.335, 8.776], [7.008, 9.922, 9.74], [2.704, 8.324, 11.631], [0.914, 9.46, 9.026], [7.845, 2.907, 6.549], [9.528, 8.342, 13.645], [2.119, 10.387, 9.623], [8.814, 4.104, 6.028], [8.344, 1.584, 5.714], [6.611, 7.559, 8.345], [1.002, 4.284, 5.633], [5.262, 9.753, 6.704], [1.362, 9.98, 6.512], [8.335, 0.04, 6.236], [10.143, 5.045, 6.127], [8.922, 5.379, 15.725], [5.351, 8.254, 6.081], [4.621, 7.491, 13.914], [8.172, 3.911, 15.764], [2.798, 0.661, 8.34], [9.2, 8.921, 11.057], [6.032, 2.749, 12.205], [1.69, 5.208, 12.636], [9.176, 7.733, 5.925], [5.084, 4.227, 6.866], [10.095, 8.07, 7.222], [2.203, 3.553, 6.458], [0.196, 9.522, 7.577], [6.27, 3.27, 6.298], [4.989, 9.603, 8.291], [2.078, 5.402, 11.082], [9.394, 0.018, 7.491], [8.845, 1.339, 10.295], [4.626, 4.148, 10.03], [2.123, 1.965, 6.153], [6.106, 6.638, 11.345], [6.911, 4.067, 12.574], [5.234, 2.854, 10.811], [6.756, 10.362, 6.575], [8.835, 9.25, 5.307], [2.752, 6.865, 10.922], [1.799, 0.78, 13.397], [10.26, 2.956, 8.949], [2.582, 0.539, 6.741], [6.294, 7.138, 6.798], [3.105, 9.42, 10.491], [7.734, 7.048, 6.117], [2.029, 7.09, 16.718], [8.302, 3.962, 10.381], [8.172, 4.767, 11.78], [10.297, 2.335, 14.614], [1.184, 8.611, 12.086], [1.489, 0.913, 10.686], [10.331, 5.324, 7.729], [3.124, 4.281, 10.579], [9.42, 4.704, 12.762], [8.78, 2.708, 9.484], [5.723, 6.8, 12.912], [3.7, 4.014, 6.05], [5.995, 8.757, 9.253], [5.559, 8.368, 14.905], [1.842, 7.761, 22.811], [5.34, 1.078, 24.339], [0.092, 1.392, 22.512], [5.339, 3.886, 24.276], [4.924, 4.085, 19.688], [8.843, 2.511, 22.806], [5.278, 2.272, 18.687], [7.073, 1.533, 12.184], [1.84, 1.079, 24.334], [3.653, 5.356, 20.582], [7.889, 9.742, 15.713], [5.344, 9.139, 24.285], [5.343, 7.762, 22.815], [6.483, 0.645, 18.648], [1.599, 10.729, 20.45], [3.593, 10.427, 23.91], [5.365, 9.329, 20.26], [0.094, 10.429, 23.908], [0.368, 10.225, 15.8], [3.592, 1.393, 22.518], [8.843, 6.326, 24.336], [5.338, 6.325, 24.338], [7.096, 9.17, 22.333], [1.5, 1.788, 18.993], [0.092, 6.645, 22.516], [6.786, 0.224, 20.585], [2.106, 8.117, 20.544], [1.841, 6.325, 24.332], [3.592, 6.646, 22.516], [1.838, 3.886, 24.271], [7.092, 6.646, 22.523], [5.15, 2.548, 13.588], [3.586, 3.915, 22.321], [0.09, 5.175, 23.901], [5.051, 6.598, 17.093], [0.092, 9.166, 22.33], [7.062, 6.621, 18.867], [0.342, 4.618, 20.369], [3.588, 5.175, 23.902], [5.341, 2.511, 22.809], [3.33, 0.984, 15.46], [8.821, 5.225, 20.288], [7.093, 10.428, 23.914], [8.689, 1.564, 16.943], [1.841, 2.51, 22.803], [9.402, 10.195, 17.185], [1.845, 9.137, 24.28], [8.841, 3.887, 24.275], [0.087, 3.916, 22.318], [7.623, 8.356, 14.317], [6.765, 5.152, 20.122], [10.242, 9.742, 20.263], [8.767, 0.424, 20.794], [7.09, 3.92, 22.323], [7.092, 1.396, 22.525], [8.844, 9.138, 24.288], [1.725, 2.986, 20.598], [3.033, 5.94, 18.721], [7.09, 5.176, 23.907], [9.028, 7.042, 18.925], [3.369, 9.774, 20.212], [10.373, 0.602, 18.683], [8.847, 1.08, 24.336], [8.768, 3.406, 17.736], [5.562, 1.804, 20.745], [3.554, 1.208, 18.949], [5.311, 6.407, 20.865], [9.114, 8.042, 20.658], [3.601, 9.169, 22.329], [7.157, 3.475, 18.826], [8.843, 7.765, 22.816], [9.126, 5.514, 17.354], [8.008, 10.413, 11.216], [3.765, 3.988, 16.626], [8.273, 8.939, 18.314], [0.175, 8.606, 18.447], [5.913, 8.761, 17.629], [4.059, 2.601, 15.22], [2.274, 3.279, 14.536], [1.817, 5.549, 21.228], [3.832, 6.312, 14.708], [10.447, 3.331, 18.808], [0.443, 6.235, 19.128], [1.266, 1.275, 15.273], [1.512, 2.039, 16.97], [3.545, 5.867, 16.586], [7.695, 6.292, 11.415], [0.568, 4.036, 13.641], [5.587, 2.192, 16.356], [7.664, 1.715, 14.742], [3.642, 8.36, 12.948], [0.79, 5.194, 10.124], [3.26, 8.9, 18.43], [7.281, 9.656, 12.811], [10.418, 5.102, 15.109], [1.826, 7.539, 18.551], [10.019, 0.221, 12.453]]}, "run_times": ["melt and quench of 2 cells with the learned potential PET-MAD, 64 runs (170 atoms): 3,037 to 6,193 s each on 4 vCPUs (AMD EPYC, Intel Xeon).", "r²SCAN relaxation, 128 runs (170 atoms): 350 to 2,711 s each on 16 vCPUs (AMD EPYC, Intel Xeon).", "HSE06 single point, 4 runs (170 atoms): 1,071 to 3,193 s each on 16 vCPUs (AMD EPYC, Intel Xeon)."]}